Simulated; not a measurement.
{"material": "amorphous Ti₀.₉Sc₀.₁O₁.₉₅ on GaN", "family": "amorphous insulators on GaN and silicon carbide", "design": {"channel": "GaN", "host": "Ti", "guest": "Sc", "share": 0.1, "nitrogen": 0}, "what": "one periodic stack of amorphous Ti₀.₉Sc₀.₁O₁.₉₅ and GaN(0001), with two interfaces", "formula": "Ga120Sc4Ti34H18N120O83", "method": "Quenched from the melt with the learned potential PET-MAD, and partly relaxed in r²SCAN with the channel's inner planes held. The barriers use this stack's line-up, HSE06 edges for the channel, and dielectric-dependent PBE0 edges for the vibrating glass. The channel is two mirrored halves, whose backs are capped with hydrogen and face each other across a gap.", "check_against_measurements": {"summary": "Barriers for holes were compared with 18 photoemission values from three groups, mostly of simple oxides on GaN. A change of insulator within one group's values was 0.63 eV off, against 1.03 eV for predicting no change, but among the metal oxides alone it was hardly better than predicting no change. Barriers for electrons failed the same check (1.6 eV off, no better than no change), and oxynitrides, the interface's own dipole and the other properties are unchecked.", "properties": {"barrier for holes": {"bar": "missed, with an error in a change of 0.63 eV, where 0.5 was allowed and predicting no change gives 1.03", "least_change_taken_as_resolved": "0.65 eV"}}, "failed": {"barrier for electrons": "an error in a change of 1.63 eV, against a bar of 0.50 and 1.60 for predicting no change"}}, "known_limit": "Against 12 measured cases on GaN and SiC, ten of this method's conduction edges were within about 0.8 eV, as often high as low. MgO's was about 3 eV too low, and that of an oxide of Al and Ti 1.5 eV too high. So a change in the barrier for electrons between insulators was no better than predicting none.", "caveats": ["By our own rule, a cell is partly crystallised if its cations' strongest Bragg peak is over half a perfect crystal's. Glassy ones have 0.15 to 0.4 of it, and some lie between.", "The hybrid's gaps of these glasses can miss those of real films by about 2 eV either way. Silica's is 9.9 eV against a measured 8.9 (Afanas'ev and Stesmans, 2000), and MgO's barriers on GaN are 2.3 eV for holes and 0.1 for electrons, against a measured 1.2 and 2.8 (Supardan and colleagues, 2019)."], "against_photoemission": "This very pair wasn't compared. In the check's TiO₂ on GaN, the insulator's conduction edge over the channel's valence edge is 0.53 eV above one group's measured value, and the barrier for holes is 0.34 eV above one group's measured value. This design may miss by another amount.", "quench_ps": 13.8, "partly_crystallised": false, "strongest_bragg_peak_of_the_cations": 0.314, "barriers_ev": {"electrons": 0.375, "holes": 1.236}, "r2scan_gap_at_one_k_point_ev": 2.3, "largest_force_left_ev_angstrom": 0.02, "structure_from_learned_potential": {"lattice_angstrom": [[9.567, 5.524, 0.0], [-9.567, 5.524, 0.0], [0.0, 0.0, 46.29]], "sites_fractional": [["Ga", 0.996, 0.4987, 0.6069], ["Ga", 0.1622, 0.8324, 0.6053], ["Ga", 0.9953, 0.0003, 0.6041], ["Ga", 0.1661, 0.3318, 0.6062], ["Ga", 0.3302, 0.6614, 0.6056], ["Ga", 0.3331, 0.1649, 0.6061], ["Ga", 0.4991, 0.4984, 0.6036], ["Ga", 0.6607, 0.8326, 0.6072], ["Ga", 0.4949, 0.9941, 0.6054], ["Ga", 0.6622, 0.3312, 0.6092], ["Ga", 0.8295, 0.6652, 0.6045], ["Ga", 0.8331, 0.1686, 0.6064], ["N", 0.164, 0.6646, 0.5929], ["N", 0.33, 0.9971, 0.5918], ["N", 0.1677, 0.1665, 0.5921], ["N", 0.3306, 0.4969, 0.5913], ["N", 0.4944, 0.8287, 0.5915], ["N", 0.4998, 0.3311, 0.5921], ["N", 0.6642, 0.6685, 0.5922], ["N", 0.825, 0.9986, 0.5919], ["N", 0.6626, 0.1646, 0.5938], ["N", 0.8274, 0.4953, 0.5925], ["N", 0.997, 0.8341, 0.5915], ["N", 0.001, 0.3349, 0.5923], ["Ga", 0.1663, 0.6661, 0.5504], ["Ga", 0.333, 0.9997, 0.5499], ["Ga", 0.1676, 0.1672, 0.5501], ["Ga", 0.3325, 0.4995, 0.5496], ["Ga", 0.4995, 0.8327, 0.5499], ["Ga", 0.5006, 0.3325, 0.5502], ["Ga", 0.6666, 0.6677, 0.55], ["Ga", 0.8314, 0.9997, 0.55], ["Ga", 0.6663, 0.1669, 0.5509], ["Ga", 0.8321, 0.4984, 0.5504], ["Ga", 0.9999, 0.8336, 0.5496], ["Ga", 0.0004, 0.3338, 0.5503], ["N", 0.0, 0.5, 0.5362], ["N", 0.1667, 0.8333, 0.5362], ["N", 0.0, 0.0, 0.5362], ["N", 0.1667, 0.3333, 0.5362], ["N", 0.3333, 0.6667, 0.5362], ["N", 0.3333, 0.1667, 0.5362], ["N", 0.5, 0.5, 0.5362], ["N", 0.6667, 0.8333, 0.5362], ["N", 0.5, 0.0, 0.5362], ["N", 0.6667, 0.3333, 0.5362], ["N", 0.8333, 0.6667, 0.5362], ["N", 0.8333, 0.1667, 0.5362], ["Ga", 0.0, 0.5, 0.4939], ["Ga", 0.1667, 0.8333, 0.4939], ["Ga", 0.0, 0.0, 0.4939], ["Ga", 0.1667, 0.3333, 0.4939], ["Ga", 0.3333, 0.6667, 0.4939], ["Ga", 0.3333, 0.1667, 0.4939], ["Ga", 0.5, 0.5, 0.4939], ["Ga", 0.6667, 0.8333, 0.4939], ["Ga", 0.5, 0.0, 0.4939], ["Ga", 0.6667, 0.3333, 0.4939], ["Ga", 0.8333, 0.6667, 0.4939], ["Ga", 0.8333, 0.1667, 0.4939], ["N", 0.1667, 0.6667, 0.4801], ["N", 0.3333, 1.0, 0.4801], ["N", 0.1667, 0.1667, 0.4801], ["N", 0.3333, 0.5, 0.4801], ["N", 0.5, 0.8333, 0.4801], ["N", 0.5, 0.3333, 0.4801], ["N", 0.6667, 0.6667, 0.4801], ["N", 0.8333, 1.0, 0.4801], ["N", 0.6667, 0.1667, 0.4801], ["N", 0.8333, 0.5, 0.4801], ["N", 0.0, 0.8333, 0.4801], ["N", 1.0, 0.3333, 0.4801], ["Ga", 0.1667, 0.6667, 0.4378], ["Ga", 0.3333, 1.0, 0.4378], ["Ga", 0.1667, 0.1667, 0.4378], ["Ga", 0.3333, 0.5, 0.4378], ["Ga", 0.5, 0.8333, 0.4378], ["Ga", 0.5, 0.3333, 0.4378], ["Ga", 0.6667, 0.6667, 0.4378], ["Ga", 0.8333, 1.0, 0.4378], ["Ga", 0.6667, 0.1667, 0.4378], ["Ga", 0.8333, 0.5, 0.4378], ["Ga", 0.0, 0.8333, 0.4378], ["Ga", 1.0, 0.3333, 0.4378], ["N", 0.0, 0.5, 0.424], ["N", 0.1667, 0.8333, 0.424], ["N", 0.0, 0.0, 0.424], ["N", 0.1667, 0.3333, 0.424], ["N", 0.3333, 0.6667, 0.424], ["N", 0.3333, 0.1667, 0.424], ["N", 0.5, 0.5, 0.424], ["N", 0.6667, 0.8333, 0.424], ["N", 0.5, 0.0, 0.424], ["N", 0.6667, 0.3333, 0.424], ["N", 0.8333, 0.6667, 0.424], ["N", 0.8333, 0.1667, 0.424], ["Ga", 0.0, 0.5, 0.3817], ["Ga", 0.1667, 0.8333, 0.3817], ["Ga", 0.0, 0.0, 0.3817], ["Ga", 0.1667, 0.3333, 0.3817], ["Ga", 0.3333, 0.6667, 0.3817], ["Ga", 0.3333, 0.1667, 0.3817], ["Ga", 0.5, 0.5, 0.3817], ["Ga", 0.6667, 0.8333, 0.3817], ["Ga", 0.5, 0.0, 0.3817], ["Ga", 0.6667, 0.3333, 0.3817], ["Ga", 0.8333, 0.6667, 0.3817], ["Ga", 0.8333, 0.1667, 0.3817], ["N", 0.1667, 0.6667, 0.3679], ["N", 0.3333, 1.0, 0.3679], ["N", 0.1667, 0.1667, 0.3679], ["N", 0.3333, 0.5, 0.3679], ["N", 0.5, 0.8333, 0.3679], ["N", 0.5, 0.3333, 0.3679], ["N", 0.6667, 0.6667, 0.3679], ["N", 0.8333, 1.0, 0.3679], ["N", 0.6667, 0.1667, 0.3679], ["N", 0.8333, 0.5, 0.3679], ["N", 0.0, 0.8333, 0.3679], ["N", 1.0, 0.3333, 0.3679], ["H", 0.3333, 1.0, 0.3458], ["H", 0.1667, 0.1667, 0.3458], ["H", 0.3333, 0.5, 0.3458], ["H", 0.5, 0.8333, 0.3458], ["H", 0.6667, 0.6667, 0.3458], ["H", 0.6667, 0.1667, 0.3458], ["H", 0.8333, 0.5, 0.3458], ["H", 0.0, 0.8333, 0.3458], ["H", 1.0, 0.3333, 0.3458], ["Ga", 0.003, 0.501, 0.0005], ["Ga", 0.1711, 0.8403, 0.9999], ["Ga", 0.003, 0.0007, 1.0], ["Ga", 0.1677, 0.3371, 0.0006], ["Ga", 0.3396, 0.6775, 0.9985], ["Ga", 0.335, 0.1723, 0.9992], ["Ga", 0.5045, 0.504, 0.999], ["Ga", 0.6732, 0.8353, 0.9996], ["Ga", 0.5046, 0.0095, 0.0031], ["Ga", 0.6723, 0.3394, 0.9995], ["Ga", 0.8363, 0.6677, 0.0012], ["Ga", 0.8402, 0.1714, 0.9992], ["N", 0.1703, 0.6714, 0.0129], ["N", 0.335, 0.0065, 0.0147], ["N", 0.1675, 0.17, 0.0144], ["N", 0.337, 0.5073, 0.0119], ["N", 0.5074, 0.8401, 0.0136], ["N", 0.504, 0.3371, 0.013], ["N", 0.6695, 0.6681, 0.0148], ["N", 0.8378, 0.0038, 0.0132], ["N", 0.6743, 0.1737, 0.0142], ["N", 0.8378, 0.5026, 0.0146], ["N", 0.003, 0.835, 0.0138], ["N", 0.0026, 0.3362, 0.0147], ["Ga", 0.1672, 0.6673, 0.0556], ["Ga", 0.3329, 0.0012, 0.0564], ["Ga", 0.1668, 0.1669, 0.056], ["Ga", 0.3342, 0.5012, 0.0552], ["Ga", 0.5013, 0.8337, 0.0559], ["Ga", 0.5006, 0.3338, 0.0554], ["Ga", 0.6669, 0.6666, 0.0562], ["Ga", 0.834, 0.0006, 0.0556], ["Ga", 0.6687, 0.1685, 0.0562], ["Ga", 0.8338, 0.5001, 0.0563], ["Ga", 0.0004, 0.8336, 0.056], ["Ga", 0.0, 0.3333, 0.0563], ["N", 0.0, 0.5, 0.0699], ["N", 0.1667, 0.8333, 0.0699], ["N", 0.0, 0.0, 0.0699], ["N", 0.1667, 0.3333, 0.0699], ["N", 0.3333, 0.6667, 0.0699], ["N", 0.3333, 0.1667, 0.0699], ["N", 0.5, 0.5, 0.0699], ["N", 0.6667, 0.8333, 0.0699], ["N", 0.5, 0.0, 0.0699], ["N", 0.6667, 0.3333, 0.0699], ["N", 0.8333, 0.6667, 0.0699], ["N", 0.8333, 0.1667, 0.0699], ["Ga", 0.0, 0.5, 0.1122], ["Ga", 0.1667, 0.8333, 0.1122], ["Ga", 0.0, 0.0, 0.1122], ["Ga", 0.1667, 0.3333, 0.1122], ["Ga", 0.3333, 0.6667, 0.1122], ["Ga", 0.3333, 0.1667, 0.1122], ["Ga", 0.5, 0.5, 0.1122], ["Ga", 0.6667, 0.8333, 0.1122], ["Ga", 0.5, 0.0, 0.1122], ["Ga", 0.6667, 0.3333, 0.1122], ["Ga", 0.8333, 0.6667, 0.1122], ["Ga", 0.8333, 0.1667, 0.1122], ["N", 0.1667, 0.6667, 0.126], ["N", 0.3333, 1.0, 0.126], ["N", 0.1667, 0.1667, 0.126], ["N", 0.3333, 0.5, 0.126], ["N", 0.5, 0.8333, 0.126], ["N", 0.5, 0.3333, 0.126], ["N", 0.6667, 0.6667, 0.126], ["N", 0.8333, 1.0, 0.126], ["N", 0.6667, 0.1667, 0.126], ["N", 0.8333, 0.5, 0.126], ["N", 0.0, 0.8333, 0.126], ["N", 1.0, 0.3333, 0.126], ["Ga", 0.1667, 0.6667, 0.1683], ["Ga", 0.3333, 1.0, 0.1683], ["Ga", 0.1667, 0.1667, 0.1683], ["Ga", 0.3333, 0.5, 0.1683], ["Ga", 0.5, 0.8333, 0.1683], ["Ga", 0.5, 0.3333, 0.1683], ["Ga", 0.6667, 0.6667, 0.1683], ["Ga", 0.8333, 1.0, 0.1683], ["Ga", 0.6667, 0.1667, 0.1683], ["Ga", 0.8333, 0.5, 0.1683], ["Ga", 0.0, 0.8333, 0.1683], ["Ga", 1.0, 0.3333, 0.1683], ["N", 0.0, 0.5, 0.1821], ["N", 0.1667, 0.8333, 0.1821], ["N", 0.0, 0.0, 0.1821], ["N", 0.1667, 0.3333, 0.1821], ["N", 0.3333, 0.6667, 0.1821], ["N", 0.3333, 0.1667, 0.1821], ["N", 0.5, 0.5, 0.1821], ["N", 0.6667, 0.8333, 0.1821], ["N", 0.5, 0.0, 0.1821], ["N", 0.6667, 0.3333, 0.1821], ["N", 0.8333, 0.6667, 0.1821], ["N", 0.8333, 0.1667, 0.1821], ["Ga", 0.0, 0.5, 0.2244], ["Ga", 0.1667, 0.8333, 0.2244], ["Ga", 0.0, 0.0, 0.2244], ["Ga", 0.1667, 0.3333, 0.2244], ["Ga", 0.3333, 0.6667, 0.2244], ["Ga", 0.3333, 0.1667, 0.2244], ["Ga", 0.5, 0.5, 0.2244], ["Ga", 0.6667, 0.8333, 0.2244], ["Ga", 0.5, 0.0, 0.2244], ["Ga", 0.6667, 0.3333, 0.2244], ["Ga", 0.8333, 0.6667, 0.2244], ["Ga", 0.8333, 0.1667, 0.2244], ["N", 0.1667, 0.6667, 0.2383], ["N", 0.3333, 1.0, 0.2383], ["N", 0.1667, 0.1667, 0.2383], ["N", 0.3333, 0.5, 0.2383], ["N", 0.5, 0.8333, 0.2383], ["N", 0.5, 0.3333, 0.2383], ["N", 0.6667, 0.6667, 0.2383], ["N", 0.8333, 1.0, 0.2383], ["N", 0.6667, 0.1667, 0.2383], ["N", 0.8333, 0.5, 0.2383], ["N", 0.0, 0.8333, 0.2383], ["N", 1.0, 0.3333, 0.2383], ["H", 0.3333, 1.0, 0.2603], ["H", 0.1667, 0.1667, 0.2603], ["H", 0.3333, 0.5, 0.2603], ["H", 0.5, 0.8333, 0.2603], ["H", 0.6667, 0.6667, 0.2603], ["H", 0.6667, 0.1667, 0.2603], ["H", 0.8333, 0.5, 0.2603], ["H", 0.0, 0.8333, 0.2603], ["H", 1.0, 0.3333, 0.2603], ["Ti", 0.3199, 0.9514, 0.6681], ["O", 0.8975, 0.6884, 0.7439], ["O", 0.0348, 0.6651, 0.9217], ["O", 0.1855, 0.0171, 0.7328], ["Ti", 0.974, 0.6865, 0.6653], ["O", 0.0033, 0.3489, 0.6925], ["O", 0.1086, 0.9988, 0.8508], ["O", 0.5863, 0.3881, 0.7086], ["O", 0.0599, 0.2199, 0.9126], ["O", 0.1165, 0.713, 0.8632], ["O", 0.3732, 0.2611, 0.7463], ["Ti", 0.0028, 0.1704, 0.6665], ["O", 0.456, 0.9449, 0.6447], ["O", 0.2416, 0.2961, 0.8635], ["Ti", 0.3834, 0.892, 0.9419], ["O", 0.2549, 0.3922, 0.73], ["Sc", 0.0814, 0.4, 0.7332], ["O", 0.1785, 0.3404, 0.6471], ["Ti", 0.3517, 0.4754, 0.6649], ["O", 0.3585, 0.7413, 0.9599], ["O", 0.7169, 0.6459, 0.7931], ["O", 0.6411, 0.6135, 0.7263], ["O", 0.7695, 0.887, 0.7362], ["Sc", 0.8585, 0.0213, 0.7727], ["O", 0.7366, 0.2968, 0.8099], ["Ti", 0.854, 0.4979, 0.9377], ["O", 0.7686, 0.403, 0.7498], ["O", 0.5218, 0.1515, 0.766], ["O", 0.49, 0.739, 0.7578], ["O", 0.9914, 0.4789, 0.9607], ["Ti", 0.7667, 0.5207, 0.7233], ["O", 0.3169, 0.8167, 0.6875], ["Ti", 0.8943, 0.7073, 0.7838], ["O", 0.6176, 0.8301, 0.646], ["O", 0.8404, 0.1778, 0.9591], ["Ti", 0.7156, 0.62, 0.879], ["O", 0.1369, 0.3204, 0.9609], ["O", 0.2365, 0.3599, 0.8064], ["O", 0.4701, 0.6033, 0.8247], ["Ti", 0.6807, 0.6641, 0.9424], ["O", 0.5733, 0.8923, 0.7035], ["O", 0.2516, 0.1058, 0.7905], ["O", 0.9273, 0.5669, 0.7968], ["Ti", 0.0196, 0.3488, 0.9325], ["O", 0.4681, 0.4979, 0.7682], ["O", 0.8445, 0.3447, 0.9167], ["Ti", 0.0806, 0.0002, 0.8102], ["O", 0.1816, 0.6062, 0.7356], ["O", 0.0317, 0.1444, 0.7446], ["O", 0.3402, 0.6345, 0.6459], ["Ti", 0.7274, 0.0708, 0.7129], ["O", 0.9674, 0.9071, 0.7738], ["Sc", 0.6867, 0.1723, 0.9389], ["O", 0.9653, 0.8151, 0.8947], ["O", 0.3677, 0.7188, 0.892], ["Ti", 0.1539, 0.1625, 0.9433], ["O", 0.8418, 0.6807, 0.6437], ["Ti", 0.4699, 0.7953, 0.6677], ["Ti", 0.4892, 0.2638, 0.6736], ["Ti", 0.003, 0.7887, 0.8579], ["O", 0.2409, 0.6213, 0.7938], ["O", 0.6431, 0.722, 0.9039], ["O", 0.112, 0.1289, 0.6901], ["O", 0.7007, 0.8151, 0.9612], ["Ti", 0.0982, 0.1365, 0.8795], ["O", 0.5608, 0.9655, 0.9183], ["Ti", 0.359, 0.3277, 0.7854], ["O", 0.3654, 0.34, 0.6896], ["O", 0.6511, 0.3199, 0.6498], ["O", 0.0108, 0.4298, 0.8347], ["O", 0.1223, 0.4893, 0.908], ["Ti", 0.1764, 0.6694, 0.896], ["O", 0.8541, 0.0641, 0.692], ["Ti", 0.3295, 0.0572, 0.759], ["O", 0.203, 0.8761, 0.9604], ["Ti", 0.8668, 0.4609, 0.8277], ["O", 0.2634, 0.8734, 0.9094], ["O", 0.6317, 0.9092, 0.8605], ["O", 0.9798, 0.0449, 0.6411], ["O", 0.5002, 0.0477, 0.9636], ["O", 0.3566, 0.1488, 0.6452], ["Ti", 0.7921, 0.9399, 0.8421], ["O", 0.4826, 0.4785, 0.6433], ["Sc", 0.97, 0.8919, 0.7274], ["O", 0.9756, 0.5137, 0.6463], ["Ti", 0.5732, 0.6837, 0.7938], ["O", 0.1647, 0.0614, 0.9102], ["O", 0.532, 0.5307, 0.9597], ["Ti", 0.8643, 0.3519, 0.6718], ["O", 0.7572, 0.1223, 0.7542], ["Ti", 0.1888, 0.1926, 0.7243], ["O", 0.9532, 0.0619, 0.8127], ["O", 0.4582, 0.3427, 0.8172], ["Ti", 0.553, 0.8268, 0.8941], ["Ti", 0.5928, 0.7553, 0.7249], ["O", 0.9875, 0.8046, 0.6926], ["O", 0.9199, 0.0708, 0.8672], ["Ti", 0.4607, 0.4433, 0.7251], ["Ti", 0.1196, 0.4392, 0.804], ["O", 0.4255, 0.105, 0.6935], ["O", 0.8382, 0.5788, 0.8548], ["O", 0.803, 0.7889, 0.8518], ["O", 0.7399, 0.5511, 0.9128], ["O", 0.8663, 0.223, 0.6452], ["O", 0.8687, 0.5198, 0.693], ["O", 0.5447, 0.4867, 0.8686], ["O", 0.7226, 0.2139, 0.6971], ["O", 0.8341, 0.6487, 0.9612], ["O", 0.3144, 0.2046, 0.961], ["O", 0.2978, 0.882, 0.7636], ["Ti", 0.3011, 0.7181, 0.7608], ["Ti", 0.7054, 0.2468, 0.7717], ["O", 0.4536, 0.6227, 0.695], ["O", 0.6944, 0.8745, 0.8018], ["O", 0.0213, 0.8116, 0.8154], ["O", 0.0295, 0.9994, 0.9601], ["Ti", 0.3995, 0.4244, 0.8436], ["Ti", 0.1044, 0.8651, 0.9252], ["O", 0.1481, 0.8303, 0.6456], ["O", 0.7006, 0.3491, 0.9595], ["O", 0.0085, 0.3592, 0.7745]]}, "structure_after_r2scan": {"lattice_angstrom": [[9.567, 5.524, 0.0], [-9.567, 5.524, 0.0], [0.0, 0.0, 46.29]], "sites_fractional": [["Ga", 0.9957, 0.4986, 0.607], ["Ga", 0.1615, 0.8318, 0.6055], ["Ga", 0.996, 0.0003, 0.6043], ["Ga", 0.1666, 0.3324, 0.6063], ["Ga", 0.3306, 0.6621, 0.6054], ["Ga", 0.3329, 0.1652, 0.6059], ["Ga", 0.4992, 0.4994, 0.603], ["Ga", 0.6608, 0.8333, 0.6074], ["Ga", 0.4942, 0.9938, 0.6055], ["Ga", 0.6619, 0.3312, 0.6093], ["Ga", 0.8292, 0.6652, 0.6047], ["Ga", 0.8334, 0.1686, 0.6066], ["N", 0.1636, 0.6647, 0.593], ["N", 0.3294, 0.9969, 0.5919], ["N", 0.1675, 0.1669, 0.5921], ["N", 0.3302, 0.4971, 0.5911], ["N", 0.4948, 0.8294, 0.5914], ["N", 0.5, 0.3313, 0.5921], ["N", 0.6651, 0.6697, 0.5921], ["N", 0.8264, 0.9993, 0.5923], ["N", 0.6628, 0.1645, 0.5941], ["N", 0.8273, 0.4954, 0.5926], ["N", 0.9968, 0.8337, 0.5917], ["N", 0.001, 0.335, 0.5925], ["Ga", 0.1662, 0.6661, 0.5504], ["Ga", 0.3328, 0.9996, 0.55], ["Ga", 0.1675, 0.1674, 0.5501], ["Ga", 0.3323, 0.4994, 0.5495], ["Ga", 0.4996, 0.8328, 0.5499], ["Ga", 0.5007, 0.3325, 0.5501], ["Ga", 0.667, 0.6681, 0.5499], ["Ga", 0.8315, 0.9998, 0.5502], ["Ga", 0.6663, 0.1669, 0.551], ["Ga", 0.832, 0.4985, 0.5505], ["Ga", 0.9999, 0.8336, 0.5497], ["Ga", 0.0006, 0.3339, 0.5504], ["N", 0.0, 0.5, 0.5362], ["N", 0.1667, 0.8333, 0.5362], ["N", 0.0, 0.0, 0.5362], ["N", 0.1667, 0.3333, 0.5362], ["N", 0.3333, 0.6667, 0.5362], ["N", 0.3333, 0.1667, 0.5362], ["N", 0.5, 0.5, 0.5362], ["N", 0.6667, 0.8333, 0.5362], ["N", 0.5, 0.0, 0.5362], ["N", 0.6667, 0.3333, 0.5362], ["N", 0.8333, 0.6667, 0.5362], ["N", 0.8333, 0.1667, 0.5362], ["Ga", 0.0, 0.5, 0.4939], ["Ga", 0.1667, 0.8333, 0.4939], ["Ga", 0.0, 0.0, 0.4939], ["Ga", 0.1667, 0.3333, 0.4939], ["Ga", 0.3333, 0.6667, 0.4939], ["Ga", 0.3333, 0.1667, 0.4939], ["Ga", 0.5, 0.5, 0.4939], ["Ga", 0.6667, 0.8333, 0.4939], ["Ga", 0.5, 0.0, 0.4939], ["Ga", 0.6667, 0.3333, 0.4939], ["Ga", 0.8333, 0.6667, 0.4939], ["Ga", 0.8333, 0.1667, 0.4939], ["N", 0.1667, 0.6667, 0.4801], ["N", 0.3333, 1.0, 0.4801], ["N", 0.1667, 0.1667, 0.4801], ["N", 0.3333, 0.5, 0.4801], ["N", 0.5, 0.8333, 0.4801], ["N", 0.5, 0.3333, 0.4801], ["N", 0.6667, 0.6667, 0.4801], ["N", 0.8333, 1.0, 0.4801], ["N", 0.6667, 0.1667, 0.4801], ["N", 0.8333, 0.5, 0.4801], ["N", 0.0, 0.8333, 0.4801], ["N", 1.0, 0.3333, 0.4801], ["Ga", 0.1667, 0.6667, 0.4378], ["Ga", 0.3333, 1.0, 0.4378], ["Ga", 0.1667, 0.1667, 0.4378], ["Ga", 0.3333, 0.5, 0.4378], ["Ga", 0.5, 0.8333, 0.4378], ["Ga", 0.5, 0.3333, 0.4378], ["Ga", 0.6667, 0.6667, 0.4378], ["Ga", 0.8333, 1.0, 0.4378], ["Ga", 0.6667, 0.1667, 0.4378], ["Ga", 0.8333, 0.5, 0.4378], ["Ga", 0.0, 0.8333, 0.4378], ["Ga", 1.0, 0.3333, 0.4378], ["N", 0.0, 0.5, 0.424], ["N", 0.1667, 0.8333, 0.424], ["N", 0.0, 0.0, 0.424], ["N", 0.1667, 0.3333, 0.424], ["N", 0.3333, 0.6667, 0.424], ["N", 0.3333, 0.1667, 0.424], ["N", 0.5, 0.5, 0.424], ["N", 0.6667, 0.8333, 0.424], ["N", 0.5, 0.0, 0.424], ["N", 0.6667, 0.3333, 0.424], ["N", 0.8333, 0.6667, 0.424], ["N", 0.8333, 0.1667, 0.424], ["Ga", 0.0, 0.5, 0.3817], ["Ga", 0.1667, 0.8333, 0.3817], ["Ga", 0.0, 0.0, 0.3817], ["Ga", 0.1667, 0.3333, 0.3817], ["Ga", 0.3333, 0.6667, 0.3817], ["Ga", 0.3333, 0.1667, 0.3817], ["Ga", 0.5, 0.5, 0.3817], ["Ga", 0.6667, 0.8333, 0.3817], ["Ga", 0.5, 0.0, 0.3817], ["Ga", 0.6667, 0.3333, 0.3817], ["Ga", 0.8333, 0.6667, 0.3817], ["Ga", 0.8333, 0.1667, 0.3817], ["N", 0.1667, 0.6667, 0.3679], ["N", 0.3333, 1.0, 0.3679], ["N", 0.1667, 0.1667, 0.3679], ["N", 0.3333, 0.5, 0.3679], ["N", 0.5, 0.8333, 0.3679], ["N", 0.5, 0.3333, 0.3679], ["N", 0.6667, 0.6667, 0.3679], ["N", 0.8333, 1.0, 0.3679], ["N", 0.6667, 0.1667, 0.3679], ["N", 0.8333, 0.5, 0.3679], ["N", 0.0, 0.8333, 0.3679], ["N", 1.0, 0.3333, 0.3679], ["H", 0.3333, 1.0, 0.3458], ["H", 0.1667, 0.1667, 0.3458], ["H", 0.3333, 0.5, 0.3458], ["H", 0.5, 0.8333, 0.3458], ["H", 0.6667, 0.6667, 0.3458], ["H", 0.6667, 0.1667, 0.3458], ["H", 0.8333, 0.5, 0.3458], ["H", 0.0, 0.8333, 0.3458], ["H", 1.0, 0.3333, 0.3458], ["Ga", 0.0022, 0.4977, 0.0006], ["Ga", 0.1704, 0.8379, 1.0], ["Ga", 0.0022, 0.9992, 0.001], ["Ga", 0.1667, 0.3335, 0.0007], ["Ga", 0.3385, 0.6743, 0.9988], ["Ga", 0.3343, 0.1699, 0.9994], ["Ga", 0.5042, 0.5015, 0.9992], ["Ga", 0.6727, 0.8323, 0.9994], ["Ga", 0.5034, 0.0064, 0.0031], ["Ga", 0.6712, 0.3359, 0.9997], ["Ga", 0.8364, 0.6653, 0.0011], ["Ga", 0.8388, 0.168, 0.9996], ["N", 0.1694, 0.6688, 0.0129], ["N", 0.3343, 0.004, 0.0146], ["N", 0.1679, 0.1684, 0.0148], ["N", 0.3362, 0.5044, 0.0119], ["N", 0.5066, 0.8374, 0.0134], ["N", 0.5035, 0.3346, 0.0131], ["N", 0.6697, 0.6659, 0.0148], ["N", 0.8359, 0.0007, 0.0136], ["N", 0.6733, 0.1708, 0.0142], ["N", 0.8372, 0.4998, 0.0145], ["N", 0.0027, 0.8328, 0.014], ["N", 0.0019, 0.3331, 0.0148], ["Ga", 0.167, 0.667, 0.0556], ["Ga", 0.3328, 0.0009, 0.0564], ["Ga", 0.1669, 0.167, 0.0563], ["Ga", 0.3339, 0.5008, 0.0553], ["Ga", 0.5013, 0.8335, 0.0559], ["Ga", 0.5005, 0.3335, 0.0555], ["Ga", 0.667, 0.6665, 0.0562], ["Ga", 0.8335, 0.0002, 0.0558], ["Ga", 0.6684, 0.1681, 0.0562], ["Ga", 0.8336, 0.4998, 0.0562], ["Ga", 0.0003, 0.8331, 0.0561], ["Ga", 0.9999, 0.3329, 0.0564], ["N", 0.0, 0.5, 0.0699], ["N", 0.1667, 0.8333, 0.0699], ["N", 0.0, 0.0, 0.0699], ["N", 0.1667, 0.3333, 0.0699], ["N", 0.3333, 0.6667, 0.0699], ["N", 0.3333, 0.1667, 0.0699], ["N", 0.5, 0.5, 0.0699], ["N", 0.6667, 0.8333, 0.0699], ["N", 0.5, 0.0, 0.0699], ["N", 0.6667, 0.3333, 0.0699], ["N", 0.8333, 0.6667, 0.0699], ["N", 0.8333, 0.1667, 0.0699], ["Ga", 0.0, 0.5, 0.1122], ["Ga", 0.1667, 0.8333, 0.1122], ["Ga", 0.0, 0.0, 0.1122], ["Ga", 0.1667, 0.3333, 0.1122], ["Ga", 0.3333, 0.6667, 0.1122], ["Ga", 0.3333, 0.1667, 0.1122], ["Ga", 0.5, 0.5, 0.1122], ["Ga", 0.6667, 0.8333, 0.1122], ["Ga", 0.5, 0.0, 0.1122], ["Ga", 0.6667, 0.3333, 0.1122], ["Ga", 0.8333, 0.6667, 0.1122], ["Ga", 0.8333, 0.1667, 0.1122], ["N", 0.1667, 0.6667, 0.126], ["N", 0.3333, 1.0, 0.126], ["N", 0.1667, 0.1667, 0.126], ["N", 0.3333, 0.5, 0.126], ["N", 0.5, 0.8333, 0.126], ["N", 0.5, 0.3333, 0.126], ["N", 0.6667, 0.6667, 0.126], ["N", 0.8333, 1.0, 0.126], ["N", 0.6667, 0.1667, 0.126], ["N", 0.8333, 0.5, 0.126], ["N", 0.0, 0.8333, 0.126], ["N", 1.0, 0.3333, 0.126], ["Ga", 0.1667, 0.6667, 0.1683], ["Ga", 0.3333, 1.0, 0.1683], ["Ga", 0.1667, 0.1667, 0.1683], ["Ga", 0.3333, 0.5, 0.1683], ["Ga", 0.5, 0.8333, 0.1683], ["Ga", 0.5, 0.3333, 0.1683], ["Ga", 0.6667, 0.6667, 0.1683], ["Ga", 0.8333, 1.0, 0.1683], ["Ga", 0.6667, 0.1667, 0.1683], ["Ga", 0.8333, 0.5, 0.1683], ["Ga", 0.0, 0.8333, 0.1683], ["Ga", 1.0, 0.3333, 0.1683], ["N", 0.0, 0.5, 0.1821], ["N", 0.1667, 0.8333, 0.1821], ["N", 0.0, 0.0, 0.1821], ["N", 0.1667, 0.3333, 0.1821], ["N", 0.3333, 0.6667, 0.1821], ["N", 0.3333, 0.1667, 0.1821], ["N", 0.5, 0.5, 0.1821], ["N", 0.6667, 0.8333, 0.1821], ["N", 0.5, 0.0, 0.1821], ["N", 0.6667, 0.3333, 0.1821], ["N", 0.8333, 0.6667, 0.1821], ["N", 0.8333, 0.1667, 0.1821], ["Ga", 0.0, 0.5, 0.2244], ["Ga", 0.1667, 0.8333, 0.2244], ["Ga", 0.0, 0.0, 0.2244], ["Ga", 0.1667, 0.3333, 0.2244], ["Ga", 0.3333, 0.6667, 0.2244], ["Ga", 0.3333, 0.1667, 0.2244], ["Ga", 0.5, 0.5, 0.2244], ["Ga", 0.6667, 0.8333, 0.2244], ["Ga", 0.5, 0.0, 0.2244], ["Ga", 0.6667, 0.3333, 0.2244], ["Ga", 0.8333, 0.6667, 0.2244], ["Ga", 0.8333, 0.1667, 0.2244], ["N", 0.1667, 0.6667, 0.2383], ["N", 0.3333, 1.0, 0.2383], ["N", 0.1667, 0.1667, 0.2383], ["N", 0.3333, 0.5, 0.2383], ["N", 0.5, 0.8333, 0.2383], ["N", 0.5, 0.3333, 0.2383], ["N", 0.6667, 0.6667, 0.2383], ["N", 0.8333, 1.0, 0.2383], ["N", 0.6667, 0.1667, 0.2383], ["N", 0.8333, 0.5, 0.2383], ["N", 0.0, 0.8333, 0.2383], ["N", 1.0, 0.3333, 0.2383], ["H", 0.3333, 1.0, 0.2603], ["H", 0.1667, 0.1667, 0.2603], ["H", 0.3333, 0.5, 0.2603], ["H", 0.5, 0.8333, 0.2603], ["H", 0.6667, 0.6667, 0.2603], ["H", 0.6667, 0.1667, 0.2603], ["H", 0.8333, 0.5, 0.2603], ["H", 0.0, 0.8333, 0.2603], ["H", 1.0, 0.3333, 0.2603], ["Ti", 0.3162, 0.9453, 0.6682], ["O", 0.8833, 0.6637, 0.7453], ["O", 0.0349, 0.6492, 0.9223], ["O", 0.1775, 0.9913, 0.7338], ["Ti", 0.9703, 0.678, 0.6654], ["O", 0.005, 0.3456, 0.6929], ["O", 0.0968, 0.9755, 0.8515], ["O", 0.5788, 0.3565, 0.7131], ["O", 0.0503, 0.2022, 0.9131], ["O", 0.1091, 0.6896, 0.8642], ["O", 0.3596, 0.2353, 0.7482], ["Ti", 0.0087, 0.1659, 0.667], ["O", 0.4532, 0.944, 0.6446], ["O", 0.2321, 0.2732, 0.8648], ["Ti", 0.3824, 0.8816, 0.9418], ["O", 0.2458, 0.3677, 0.7313], ["Sc", 0.0851, 0.3993, 0.7332], ["O", 0.1809, 0.3396, 0.6471], ["Ti", 0.3548, 0.4806, 0.664], ["O", 0.3552, 0.7306, 0.9598], ["O", 0.7086, 0.6159, 0.7954], ["O", 0.6234, 0.589, 0.7256], ["O", 0.7612, 0.8601, 0.7368], ["Sc", 0.841, 0.9901, 0.7739], ["O", 0.7295, 0.2757, 0.8098], ["Ti", 0.8504, 0.484, 0.9379], ["O", 0.7766, 0.384, 0.7498], ["O", 0.515, 0.1356, 0.7658], ["O", 0.4842, 0.7167, 0.7586], ["O", 0.9878, 0.4662, 0.9611], ["Ti", 0.7588, 0.4978, 0.724], ["O", 0.3174, 0.8134, 0.6878], ["Ti", 0.8858, 0.6813, 0.7853], ["O", 0.6198, 0.8323, 0.6461], ["O", 0.8372, 0.1685, 0.9593], ["Ti", 0.7095, 0.5985, 0.8795], ["O", 0.1344, 0.3102, 0.9611], ["O", 0.2285, 0.335, 0.8079], ["O", 0.4632, 0.5775, 0.8265], ["Ti", 0.6808, 0.6564, 0.9429], ["O", 0.5766, 0.8881, 0.7044], ["O", 0.2414, 0.0817, 0.7918], ["O", 0.9263, 0.544, 0.7975], ["Ti", 0.0141, 0.3318, 0.9334], ["O", 0.4611, 0.4721, 0.7703], ["O", 0.8404, 0.3322, 0.917], ["Ti", 0.0692, 0.9751, 0.8111], ["O", 0.1897, 0.6025, 0.7362], ["O", 0.0132, 0.1013, 0.7455], ["O", 0.3392, 0.6358, 0.6453], ["Ti", 0.7315, 0.0636, 0.7129], ["O", 0.9543, 0.8784, 0.7758], ["Sc", 0.6828, 0.161, 0.9387], ["O", 0.9589, 0.7935, 0.8953], ["O", 0.3666, 0.7022, 0.8932], ["Ti", 0.1497, 0.1503, 0.9436], ["O", 0.8391, 0.6745, 0.644], ["Ti", 0.4708, 0.7947, 0.668], ["Ti", 0.486, 0.2579, 0.6732], ["Ti", 0.9959, 0.7649, 0.8584], ["O", 0.24, 0.5984, 0.7957], ["O", 0.6411, 0.7057, 0.9042], ["O", 0.1271, 0.1374, 0.6907], ["O", 0.6957, 0.807, 0.961], ["Ti", 0.0869, 0.1136, 0.8804], ["O", 0.5576, 0.9529, 0.9184], ["Ti", 0.351, 0.3019, 0.7878], ["O", 0.3857, 0.3545, 0.6888], ["O", 0.6495, 0.317, 0.6499], ["O", 0.0007, 0.4014, 0.8351], ["O", 0.1191, 0.4724, 0.9087], ["Ti", 0.1742, 0.6506, 0.8969], ["O", 0.8632, 0.0583, 0.6932], ["Ti", 0.3205, 0.0344, 0.7601], ["O", 0.2, 0.8678, 0.9602], ["Ti", 0.8597, 0.437, 0.8282], ["O", 0.2615, 0.8585, 0.9092], ["O", 0.6212, 0.8852, 0.8606], ["O", 0.9873, 0.0398, 0.642], ["O", 0.4984, 0.0378, 0.9635], ["O", 0.3555, 0.1506, 0.645], ["Ti", 0.7828, 0.915, 0.8428], ["O", 0.4868, 0.4884, 0.6425], ["Sc", 0.959, 0.8676, 0.7295], ["O", 0.9744, 0.508, 0.6466], ["Ti", 0.5639, 0.6534, 0.7949], ["O", 0.1549, 0.0421, 0.9107], ["O", 0.5326, 0.5216, 0.9599], ["Ti", 0.8652, 0.3446, 0.672], ["O", 0.7513, 0.1018, 0.7549], ["Ti", 0.1749, 0.1677, 0.7272], ["O", 0.9409, 0.0366, 0.8135], ["O", 0.4497, 0.3154, 0.8197], ["Ti", 0.5509, 0.8112, 0.8951], ["Ti", 0.5832, 0.739, 0.7245], ["O", 0.9824, 0.7896, 0.694], ["O", 0.9073, 0.0452, 0.8683], ["Ti", 0.4547, 0.4149, 0.727], ["Ti", 0.1134, 0.4163, 0.8045], ["O", 0.418, 0.0979, 0.6931], ["O", 0.8309, 0.5558, 0.8552], ["O", 0.7951, 0.7646, 0.8525], ["O", 0.7376, 0.5348, 0.9135], ["O", 0.8691, 0.2162, 0.6456], ["O", 0.8607, 0.5063, 0.693], ["O", 0.5376, 0.4622, 0.8705], ["O", 0.7234, 0.2038, 0.6967], ["O", 0.8352, 0.6439, 0.9612], ["O", 0.3107, 0.1927, 0.961], ["O", 0.2955, 0.8638, 0.7674], ["Ti", 0.3023, 0.7027, 0.7636], ["Ti", 0.6985, 0.2263, 0.7715], ["O", 0.4487, 0.631, 0.6931], ["O", 0.6828, 0.8451, 0.8026], ["O", 0.0168, 0.7876, 0.8165], ["O", 0.0213, 0.9972, 0.9614], ["Ti", 0.3929, 0.4002, 0.8455], ["Ti", 0.1024, 0.8474, 0.9247], ["O", 0.1439, 0.8244, 0.6458], ["O", 0.6977, 0.3384, 0.9598], ["O", 0.0116, 0.3392, 0.7739]]}, "definitions": "The barrier for holes is the channel's valence edge less the insulator's, and that for electrons is the insulator's conduction edge less the channel's. By our own rule, the glass's valence edge passes over one filled level for every 20 anions, which in oxides usually puts it 0.2 to 0.7 eV under the highest, and with nitrogen can put it further. Its conduction edge passes over up to as many empty levels that are spread over fewer than ten atoms.", "run_times": ["r²SCAN and HSE06 on the channel's crystal (4 atoms): 11 s on 16 vCPUs (Intel Xeon).", "melt, quench and vibrations of the glass with PET-MAD, 6 runs (106 atoms): 1,578 to 1,669 s each on 4 vCPUs (AMD EPYC).", "r²SCAN relaxation of the glass in the DFT code, 6 runs (106 atoms): 140 to 824 s each on 16 vCPUs (AMD EPYC, Intel Xeon).", "levels of the glass in the DFT code, once with HSE06 and twice with dielectric-dependent PBE0, 6 runs (106 atoms): 296 to 1,146 s each on 16 vCPUs (AMD EPYC, Intel Xeon).", "melt and quench of the insulator on the channel with PET-MAD, 10 runs (289 atoms): 731 to 1,846 s each on 16 vCPUs (AMD EPYC, Intel Xeon).", "r²SCAN relaxation of the stack in the DFT code, 10 runs (379 atoms): 341 to 1,014 s each on 16 vCPUs (AMD EPYC, Intel Xeon)."]}